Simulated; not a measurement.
{"formula": "Rb3ScPu2S6", "space_group": "C2/m", "property": "refractive index and optical absorption", "method": {"name": "r²SCAN+rVV10 by independent particles, moved to HSE06's gap, without excitons, local fields, phonons or spin–orbit coupling", "program": "dft", "known_error": "We have no test on magnets, and in our tests on 54 other crystals with direct gaps over 1.2 eV, it missed the refractive index measured below the gap by 3% on average."}, "notes": ["Spin–orbit coupling, which is left out, splits a partly filled f shell, and may change the gap and this spectrum markedly.", "The onsets share the error of HSE06's gap. We have no test on such magnets, and in our tests on four magnetic dioxides of actinides HSE06 missed the measured gap by 0.3 eV on average.", "The remaining notes are on the crystal's structure and ground state.", "A partly filled 5f shell has several states in r²SCAN, and a calculation can end in one that is up to 0.1 eV per atom above the lowest, with another gap and another ranking of the magnetic orders.", "r²SCAN puts the filled 5f levels of plutonium too high and the empty ones too low, so the real gap may be much wider than r²SCAN's.", "With spin–orbit coupling a gap in r²SCAN+rVV10 is usually too narrow, so it needn't be nearer the real one than the gap without.", "r²SCAN+rVV10 can choose the wrong magnetic order, or give one to a crystal that really has none."], "caution": "Some of these results are doubtful; see the notes after them.", "values": {"refractive_index_at_long_wavelengths": 2.18, "electronic_permittivity": 4.77, "refractive_index_at_589_nm": 2.31, "refractive_index_at_589_nm_by_polarisation": {"perpendicular to the ab plane": 2.12, "along a": 2.38, "along b": 2.42}, "birefringence_at_long_wavelengths": 0.199, "birefringence_at_589_nm": 0.294, "abbe_number": null, "onset_of_direct_absorption_at_1_per_μm_eV": 2.53, "onset_above_band_gap_eV": 0.05, "onset_of_direct_absorption_at_10_per_μm_eV": 3.2, "direct_absorption_at_589_nm_per_μm": 0, "efficiency_of_an_ideal_solar_cell_0.5_μm_thick_by_direct_absorption_percent": 11.0}, "structure": {"cell": {"a": 7.026, "b": 12.161, "c": 7.917, "beta": 107.17}, "sites": [["Rb", "2a", 0, 0, 0], ["Rb", "4g", 0, 0.3306, 0], ["Sc", "2d", 0, 0.5, 0.5], ["Pu", "4h", 0, 0.1664, 0.5], ["S", "4i", 0.2482, 0, 0.6919], ["S", "8j", 0.2218, 0.3419, 0.6908]], "relaxed_in": "r²SCAN+rVV10", "starting_structure": "a calculated one from the Alexandria database"}, "ground_state": {"method": "r²SCAN+rVV10", "program": "dft", "energy_above_hull_meV_per_atom": 10, "magnetic_order": "antiferromagnetic"}, "notes_on_the_results": {"notes": ["Every transition is moved up by 1.64 eV, which makes the least direct gap 2.52 eV, as in HSE06. The band gap in HSE06 is 2.48 eV, and without phonons nothing is absorbed between the two.", "The transition across r²SCAN+rVV10's least direct gap is forbidden or nearly so: its Kane energy 2|p|²/m is under 0.01 eV. The first transition at that point whose mean Kane energy is 1 eV or more lies 2.78 eV higher.", "Some polarisation reaches 1 per μm at 2.52 eV, and at 2.99 eV all of them do, a spread of 0.47 eV. The first polarisation lies along b and the last at 27° from c, 90° apart.", "Up to 10 eV, the mean ε₂, smoothed by 0.1 eV, has peaks of 2.1 at 3.4 eV, 5.5 at 5.5 eV and 5.1 at 6.6 eV.", "The mean index rises by 0.1791 from 656 to 486 nm, for an Abbe number of 7.3, which doesn't count, since the crystal absorbs at or near those wavelengths.", "Sunlight (AM1.5G) offers 6.4 mA/cm² above the band gap of 2.48 eV, of which a film 500 nm thick on a mirror, with no reflection at its front, absorbs 5.5. With only the radiative loss of a perfect absorber with that gap, a film's efficiency would be 11.0%. That is as uncertain as the absorption near the edge.", "The shift exceeds the gap that it corrects, so the strength of the absorption near the edge is uncertain. Where that absorption is strong, the index is uncertain too, even at long wavelengths. In a magnet one shift for all transitions is crude, and those within an ion's own shell, which colour many such crystals, are missing. Its magnetic order, with its orbitals, has less symmetry than the given structure, and so adds to any difference between polarisations. Domains, or warmth, would average that part out. With Pu, spin–orbit coupling could lower the edge by anything from almost nothing to about 1.2 eV, and no value from this spectrum is corrected for that. If p, d or f levels of Pu form a band edge, spin–orbit coupling mixes them, which can brighten a weak or forbidden transition, though not one that parity forbids, and can shrink the spread between polarisations. r²SCAN+rVV10 misplaces the f levels of Pu, so the transitions from or to them are unreliable.", "The remaining notes are on the crystal's structure and ground state.", "The ground state's moments on plutonium are the spins alone, without the orbital moments that spin–orbit coupling brings. The real moments on plutonium, and their order, may be quite different, or they may vanish.", "In its magnetic order, a distortion shifts atoms by up to 0.02 Å, which is averaged out in the structure that is given.", "The ground state's band edges weren't searched for again with spin–orbit coupling, so its gap with that may be too wide."]}, "run_times": {"this_property": ["HSE06 single point with band energies, with its SCF unconverged, 2 runs (48 atoms, 4 k-points, bands at 4 k-points, spin-polarised): 6.4 to 9.5 min each on 32 vCPUs (Intel Xeon).", "PBEsol+U single point, 2 runs (48 atoms, 3 k-points, spin-polarised): 55 s to 16 min each on 4 vCPUs (Intel Xeon).", "PBEsol+U search for the lowest filling of the orbitals (48 atoms, 3 k-points, spin-polarised, light settings): 5.9 min on 16 vCPUs (Intel Xeon).", "HSE06 single point with band energies (48 atoms, 4 k-points, bands at 4 k-points, spin-polarised): 2.1 h on 32 vCPUs (Intel Xeon).", "r²SCAN+rVV10 single point with independent-particle optics, with its SCF unconverged (48 atoms, 48 k-points, 346 empty bands, spin-polarised): 5.8 min on 32 vCPUs (AMD EPYC).", "r²SCAN+rVV10 single point with independent-particle optics, 2 runs (48 atoms, 48 k-points, spin-polarised): 21 min (1 k-point for the optics, 188 empty bands) and 2.8 h (346 empty bands, k·p interpolation between the k-points) on 32 vCPUs (Intel Xeon).", "Together these used 182 vCPU-hours."]}}